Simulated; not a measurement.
{"formula": "InGaP2", "space_group": "R3m", "property": "point defect", "of": {"defect": "P vacancy", "site": ["P", "3a", 0, 0, 0.6187]}, "method": {"name": "HSE06 supercell at one k-point, with the atoms held where r²SCAN left them after a search in PBEsol, and corrected for its size", "program": "VASP 6.6.1, with our DFT code for the band gap and the permittivities, and pydefect 0.10.1 for the correction", "known_error": "Seven anion vacancies' levels were 0.5 eV from measured ones on average."}, "caution": "Some of these results are doubtful; see the notes after them.", "values": {"host_band_gap_eV": 1.49, "stable_charges": [1, 0, -1], "transition_levels": [{"charges": "+1/0", "above_valence_band_eV": 0.95, "below_conduction_band_eV": 0.53}, {"charges": "0/-1", "above_valence_band_eV": 1.07, "below_conduction_band_eV": 0.41}]}, "structure": {"cell": {"a": 4.014, "c": 19.761}, "sites": [["In", "3a", 0, 0, 0], ["Ga", "3a", 0, 0, 0.4997], ["P", "3a", 0, 0, 0.1293], ["P", "3a", 0, 0, 0.6187]], "relaxed_in": "r²SCAN", "starting_structure": "a calculated one from the Materials Project"}, "ground_state": {"method": "r²SCAN", "program": "our DFT code", "energy_above_hull_meV_per_atom": 42, "magnetic_order": "none"}, "notes_on_the_results": {"notes": ["Charges from +3 to −3 were calculated, in a supercell of 48 atoms whose images lie 10.6 Å apart. There, at one mean-value k-point, away from Γ, VASP relaxed 22 defect structures with PBEsol, and then, with r²SCAN, the best at each charge that the defect held. A relaxation stops, often at its first step in the second functional, once it is predicted to gain under 4 meV more in the first or 8 meV in the second, and that gain is counted. One that runs out of steps may have up to 50 meV left. The size correction (after Kumagai and Oba) uses a static permittivity of 12.2 to 12.4 by axis. Of two sites it is on the one that is lowest at a charge of +3, by 0.39 eV in PBEsol. Its other charges were started only there, and on another site its levels may differ.", "VASP then ran HSE06 on four of the defect's structures and on the perfect cell, with the atoms held. Those are the states that were stable in r²SCAN or might become so, and the hybrid hasn't tested any other charge. The valence-band top is the perfect cell's highest level, moved by r²SCAN's step from its k-point to the true top, and the gap of 1.5 eV is HSE06's by our DFT code.", "As the Fermi level rises through the gap, the defect's charge goes from +1 to 0, then −1. (+1/0) lies 0.95 eV above the valence-band top and 0.53 eV below the conduction-band bottom. (0/−1) lies 1.07 eV above the valence-band top and 0.41 eV below the conduction-band bottom.", "Counting from the valence-band top, the study from r²SCAN's energies, in the same gap, has (+1/0) at 0.87 eV; (0/−1) at 1.03 eV.", "At a charge of +1, its nearest Ga (at first 2.35 Å away) moves about 0.45 Å outwards, and its 3 nearest In (at first 2.50 Å away) move about 0.35 Å inwards. At a charge of 0, with one unpaired electron and 53% of the atoms' spin on two In, its nearest Ga (at first 2.35 Å away) moves about 0.4 Å outwards, and its 3 nearest In (at first 2.50 Å away) move by 0.3 to 0.6 Å inwards. At a charge of −1, its nearest Ga (at first 2.35 Å away) moves about 0.15 Å inwards, and its 3 nearest In (at first 2.50 Å away) move by 0.3 to 0.6 Å inwards.", "The charge 0 is stable by only 0.06 eV, which is within this method's error, so it may not be stable at all.", "The remaining notes are on the crystal's structure and ground state.", "Another structure of this formula, one from Alexandria in space group I-42d, lies 30 meV per atom below the crystal.", "At its size, the gap in r²SCAN is typically 20 to 40% too narrow, by our tests, and can be under half the real one."]}, "run_times": {"this_property": ["Our DFT code, r²SCAN single point (4 atoms, 108 k-points): 6 s on 4 vCPUs (AMD EPYC).", "Our DFT code, HSE06 single point with band energies (4 atoms, 196 k-points, bands at 1 k-point): 26 s on 16 vCPUs (AMD EPYC).", "Our DFT code, r²SCAN single point with band energies (4 atoms, 196 k-points, bands at 4 k-points): 5 s on 4 vCPUs (AMD EPYC).", "Our DFT code, r²SCAN DFPT Γ-point phonons, permittivity and Born charges with their ground state (4 atoms, 256 k-points, 864-point k-mesh for the density and further k-points of its own for the field's response): 25 s on 16 vCPUs (AMD EPYC).", "pydefect, finite-size charge corrections, 28 runs: 2 to 3 s each on 4 vCPUs, summing to 68 s.", "Its runs, timed or not, include those on the perfect crystal, and the semilocal search for the defect's structures."]}}